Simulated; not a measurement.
{"title": "N₂H₄(g) → N₂H₃* + H*, at two top atoms that face each other across a trough (bare Ga and bare N) on GaN(10-10)", "sort": "dissociative adsorption", "process": "epitaxy on GaN from the vapour, or its doping, pretreatment or contamination", "equation": "N₂H₄(g) → N₂H₃* + H*", "surface": "GaN(10-10): the unreconstructed m-plane. It is clean. The site is two top atoms that face each other across a trough (Ga and N), which are bare. In the equation, * marks a group on the surface.", "molecules": ["hydrazine"], "series": [{"series": "dissociative adsorption, as the reaction changes (crystal: GaN; face: (10-10); cover of the other sites: none; at two top atoms that face each other across a trough (bare Ga and bare N))", "what_changes": "the reaction", "here": "N₂H₄(g) → N₂H₃* + H*"}, {"series": "dissociative adsorption, as the site changes (reaction: N₂H₄(g) → N₂H₃* + H*; crystal: GaN; face: (10-10); cover of the other sites: none)", "what_changes": "the site", "here": "at two top atoms that face each other across a trough (bare Ga and bare N)"}, {"series": "dissociative adsorption, as the crystal changes (reaction: N₂H₄(g) → N₂H₃* + H*; face: (10-10); cover of the other sites: none; site: two top atoms that face each other across a trough)", "what_changes": "the crystal", "here": "GaN, at two top atoms that face each other across a trough (bare Ga and bare N)"}], "method": {"slab": "The slab has 6 atomic layers, and was built at the bulk's r²SCAN+rVV10 lattice constants. Its lowest two layers are held, as is the underside's ending of H. The top's reconstruction and cover were chosen, and weren't tested against others. For this record DFT relaxed all but the 48 held atoms of the slab's 112 (Ga₄₈N₄₈H₁₆), in a periodic cell of 12.71 by 10.35 Å at 90° (1.32 nm²) that is 22.5 Å high.", "dft": "Plane-wave PAW DFT in our DFT code, with a cutoff of 510 eV (around which the plane waves fade out), a 2×2 mesh of k-points shifted from Γ by 0.5 and 0.5 of a step, Gaussian smearing of 0.02 eV and a dipole correction. Each gas is one molecule in a box, at the same cutoff. Structures were converged on r²SCAN+rVV10's own forces, to 0.03 eV/Å unless a doubt says otherwise, by our optimiser, in which a learned potential only chooses the next point. Each energy is then a single point with a search for lower electronic states, magnetic ones included. The values in HSE06-D3(BJ), rev-vdW-DF2, RPBE and ωB97M-V are such single points on r²SCAN+rVV10's structures, and not those methods' own minima or saddles. RPBE has no dispersion term, so can put a state that dispersion binds, as it does a large adsorbed molecule, far too high.", "search": "Paths were searched with the potential PET-MAD (PET-MAD-S 1.6, learned from r²SCAN without spin), with D3(BJ) added. From 2 choices of reacting atoms it relaxed 97 poses with the bonds half made, tried to climb from 16 of them to saddles, and drove the bonds from 10 other starts, and found 10 paths, repeats included. The choices were of these sorts: N₂H₃ goes to the Ga atom and H to the N atom; N₂H₃ goes to the N atom and H to the Ga atom. 2 of the lowest paths were then tried in DFT. The record gives one that runs downhill from the gas if there is one, and otherwise the lowest, preferring those without side reactions. Each saddle has a negative curvature in DFT, and was followed down on both sides. A lower path, or another reaction altogether, may exist. Any barrier between the gas and the path's start wasn't searched for in DFT.", "zero_point_terms": "They are harmonic, from the vibrations of 14 atoms at and around the reacting bonds, with all the others held. Each is for r²SCAN+rVV10's own states, and needn't suit a method whose value is between others.", "warnings": "The optimiser's points go through the program's interface for dynamics, which can warn of a trajectory's energy whenever the search jumps to an unrelated structure. A real change of electronic state at a given structure shows against its single point, and is then listed as a doubt."}, "known_errors": ["This sort of step missed our check against measurements. Against 3 measured activation energies of hydrides' and HCl's sticking on Si(001) and Ge(001), with zero-point terms added and the lowest of our mechanisms for each, r²SCAN+rVV10 was off by 0.33 eV on average (98% of their mean size), and too low in each. On the same structures the error was 0.26 eV (77%) in HSE06-D3(BJ), 0.21 eV (62%) in rev-vdW-DF2, 0.19 eV (57%) in RPBE. An apparent activation energy of sticking is only a rough measure of the saddle's energy from the gas.", "In 94 random steps of this kind, a second search with two to four times the tries found a path more than 0.1 eV lower, or one with no barrier, in 6, where barriers averaged 1.0 eV. Six slower ones hadn't ended, and neither search can find a mechanism that wasn't among its routes.", "On our structures, mostly of non-metals, VASP's single points repeated 133 of r²SCAN+rVV10's barriers to 0.008 eV on average (1% of their mean size), and 159 reaction energies to 0.012 eV (1%). A finer k-mesh moved such values by under 0.01 eV on average (under 1%), and by 0.17 eV at most.", "Energies are electronic ones, extrapolated to no smearing, with no zero-point, thermal or entropy terms and no spin–orbit coupling. They hold for this slab and coverage, and the slab's size wasn't varied for this case."], "reacting_bonds": {"site_and_mechanism": "N₂H₃ goes to the Ga atom and H to the N atom", "bonds_to_form": ["N114–Ga2", "H115–N14"], "bonds_to_break": ["N114–H115"]}, "outcome": "One saddle was found on the path.", "values": [{"quantity": "barrier", "definition": "The energy of the saddle less that of the path's start.", "eV": {"r²SCAN+rVV10": 0.14, "HSE06-D3(BJ)": 0.16, "rev-vdW-DF2": 0.12, "RPBE": 0.13, "ωB97M-V": 0.23}, "agreement": "The slab's 4 methods with dispersion span 0.11 eV, or 79% of r²SCAN+rVV10's value.", "zero_point_term_to_add_eV": {"r²SCAN+rVV10": -0.13}}, {"quantity": "saddle's energy from the gas", "definition": "The energy of the saddle less that of the reactants apart. It's negative where the saddle lies below the gas's level.", "eV": {"r²SCAN+rVV10": -2.04, "HSE06-D3(BJ)": -1.94, "rev-vdW-DF2": -1.88, "RPBE": -1.09, "ωB97M-V": -1.88}, "agreement": "The slab's 4 methods with dispersion agree on the sign, and span 0.16 eV, or 8% of r²SCAN+rVV10's value. RPBE, without dispersion, has the same sign as r²SCAN+rVV10.", "zero_point_term_to_add_eV": {"r²SCAN+rVV10": -0.04}}, {"quantity": "reverse barrier", "definition": "The energy of the saddle less that of the path's end.", "eV": {"r²SCAN+rVV10": 0.6, "HSE06-D3(BJ)": 0.65, "rev-vdW-DF2": 0.51, "RPBE": 0.58, "ωB97M-V": 0.78}, "agreement": "The slab's 4 methods with dispersion span 0.27 eV, or 45% of r²SCAN+rVV10's value.", "zero_point_term_to_add_eV": {"r²SCAN+rVV10": -0.11}}, {"quantity": "adsorption energy", "definition": "The energy of the path's start less that of the reactants apart. It's negative where the gas binds, before it reacts. Only places near the reacting sites were searched.", "eV": {"r²SCAN+rVV10": -2.18, "HSE06-D3(BJ)": -2.11, "rev-vdW-DF2": -2.01, "RPBE": -1.23, "ωB97M-V": -2.11}, "agreement": "The slab's 4 methods with dispersion agree on the sign, and span 0.17 eV, or 8% of r²SCAN+rVV10's value. RPBE, without dispersion, has the same sign as r²SCAN+rVV10.", "zero_point_term_to_add_eV": {"r²SCAN+rVV10": 0.08}}, {"quantity": "reaction energy", "definition": "The energy of the path's end less that of the reactants apart. It's negative where the step releases energy. The product is the minimum in which this path ends, and may not be the lowest.", "eV": {"r²SCAN+rVV10": -2.64, "HSE06-D3(BJ)": -2.59, "rev-vdW-DF2": -2.39, "RPBE": -1.67, "ωB97M-V": -2.66}, "agreement": "The slab's 4 methods with dispersion agree on the sign, and span 0.27 eV, or 10% of r²SCAN+rVV10's value. RPBE, without dispersion, has the same sign as r²SCAN+rVV10.", "zero_point_term_to_add_eV": {"r²SCAN+rVV10": 0.07}}], "rate_constants": {"about": "log₁₀ of rates in s⁻¹ over one saddle at one site, by harmonic transition-state theory. Each takes its method's energies, and r²SCAN+rVV10's quantum vibrations of the atoms that the zero-point terms cover, with those under 50 cm⁻¹ raised to that. The spread is that of the methods with dispersion. It isn't the whole error, since tunnelling, other paths, anharmonic motion and the other atoms' entropy are left out. None is given where a barrier is too low for the theory, or from a molecule that the method binds by under 3kT. They haven't been checked against measurements, and aren't rates of growth or etching.", "tables": [{"of": "From the path's start over the saddle. The molecule can desorb instead, so this doesn't rank gases by how readily they react.", "rates": [{"celsius": 700, "log10_per_second": {"r²SCAN+rVV10": null, "HSE06-D3(BJ)": null, "rev-vdW-DF2": null, "RPBE": null, "ωB97M-V": 12.2}}, {"celsius": 900, "log10_per_second": {"r²SCAN+rVV10": null, "HSE06-D3(BJ)": null, "rev-vdW-DF2": null, "RPBE": null, "ωB97M-V": 12.4}}, {"celsius": 1100, "log10_per_second": {"r²SCAN+rVV10": null, "HSE06-D3(BJ)": null, "rev-vdW-DF2": null, "RPBE": null, "ωB97M-V": 12.5}}]}, {"of": "Backwards from the path's end over the saddle.", "rates": [{"celsius": 700, "log10_per_second": {"r²SCAN+rVV10": 10.0, "HSE06-D3(BJ)": 9.8, "rev-vdW-DF2": 10.5, "RPBE": 10.1, "ωB97M-V": 9.1}, "spread_in_decades": 1.4}, {"celsius": 900, "log10_per_second": {"r²SCAN+rVV10": 10.5, "HSE06-D3(BJ)": 10.3, "rev-vdW-DF2": 10.9, "RPBE": 10.6, "ωB97M-V": 9.7}, "spread_in_decades": 1.2}, {"celsius": 1100, "log10_per_second": {"r²SCAN+rVV10": 10.8, "HSE06-D3(BJ)": 10.6, "rev-vdW-DF2": 11.1, "RPBE": 10.9, "ωB97M-V": 10.1}, "spread_in_decades": 1.0}]}]}, "states": {"about": "All of these are r²SCAN+rVV10's, unless a key names another method. An atom's number is its place in the cell, and a bonded neighbour is any atom within about 1.3 times the sum of the covalent radii, which at a saddle can be a mere contact. Energies count from the surface before the step, with any arriving gas far away. An imaginary wavenumber is from DFT's curvature along a direction that the optimiser's model gave, so its size is a lower limit. Stiff vibrations are the harmonic ones above 1300 cm⁻¹, of the atoms around the reacting bonds alone. A slab's gap and edges are those of the whole thin slab at its k-points, surface states and underside included, so they aren't the material's own. Those points omit Γ, so they can overstate even the slab's gap, and serve only to compare states. Where a molecule has no bound empty level, its LUMO is a state of its box. The dipole is the whole cell's, and is positive where its positive end is on top.", "in_order": [{"state": "the surface before the step", "is": "a minimum", "bonded_neighbours_Å": {"Ga2": "N6 1.81, N22 1.90, N23 1.90", "N14": "Ga10 1.81, Ga18 1.88, Ga19 1.88"}, "bader_charges_e": {"Ga2": 1.55, "N14": -1.59}, "gap_eV": {"r²SCAN+rVV10": 2.66, "HSE06-D3(BJ)": 3.49}, "band_edges_from_the_vacuum_eV": {"r²SCAN+rVV10": {"highest_filled": -5.93, "lowest_empty": -3.26}, "HSE06-D3(BJ)": {"highest_filled": -6.32, "lowest_empty": -2.84}}, "dipole_e_Å": 0.14}, {"state": "the arriving gas", "is": "a molecule of N₂H₄", "lengths_Å": {"N114–H115": 1.01}, "stiff_vibrations_per_cm": [1306, 1338, 1673, 1688, 3439, 3452, 3548, 3554], "bonded_neighbours_Å": {"N114": "H115 1.01, H116 1.02, N113 1.43", "H115": "N114 1.01"}, "bader_charges_e": {"N114": -0.69, "H115": 0.35}, "homo_lumo_gap_eV": {"r²SCAN+rVV10": 5.76, "HSE06-D3(BJ)": 6.3}}, {"state": "the path's start", "is": "a minimum", "energy_eV": -2.18, "lengths_Å": {"N114–Ga2": 2.18, "H115–N14": 1.94, "N114–H115": 1.05}, "stiff_vibrations_per_cm": [1301, 1446, 1638, 1651, 2843, 2903, 3506, 3528], "bonded_neighbours_Å": {"Ga2": "N6 1.84, N23 1.93, N22 1.95, N114 2.18", "N14": "Ga10 1.83, Ga18 1.92, Ga19 1.93", "N114": "H116 1.01, H115 1.05, N113 1.47, Ga2 2.18", "H115": "N114 1.05"}, "bader_charges_e": {"Ga2": 1.63, "N14": -1.61, "N114": -0.81, "H115": 0.47, "sum over the atoms from the gas": 0.13}, "gap_eV": {"r²SCAN+rVV10": 2.51, "HSE06-D3(BJ)": 3.33}, "dipole_e_Å": 0.92, "other_bonds_since_the_reactants": "Ga3–N113 formed"}, {"state": "the saddle", "is": "a saddle", "energy_eV": -2.04, "lengths_Å": {"N114–Ga2": 2.06, "H115–N14": 1.37, "N114–H115": 1.28}, "angles_deg": {"H115–N114–Ga2": 97, "N114–H115–N14": 160}, "imaginary_wavenumber_per_cm": 1148, "stiff_vibrations_per_cm": [1387, 1497, 1589, 1617, 3175, 3489, 3521], "bonded_neighbours_Å": {"Ga2": "N6 1.85, N23 1.95, N22 1.96, N114 2.06", "N14": "Ga10 1.85, Ga18 1.95, Ga19 1.96", "N114": "H116 1.02, H115 1.28, N113 1.48, Ga2 2.06", "H115": "N114 1.28"}, "bader_charges_e": {"Ga2": 1.65, "N14": -1.59, "N114": -0.84, "H115": 0.5, "sum over the atoms from the gas": 0.07}, "gap_eV": {"r²SCAN+rVV10": 2.43, "HSE06-D3(BJ)": 3.25}, "dipole_e_Å": 0.82, "other_bonds_since_the_reactants": "Ga3–N113 formed"}, {"state": "the path's end", "is": "a minimum", "energy_eV": -2.64, "lengths_Å": {"N114–Ga2": 1.97, "H115–N14": 1.02, "N114–H115": 2.35}, "stiff_vibrations_per_cm": [1432, 1610, 3353, 3386, 3487, 3512], "bonded_neighbours_Å": {"Ga2": "N6 1.87, N23 1.96, N114 1.97, N22 2.00", "N14": "H115 1.02, Ga10 1.88, Ga18 1.97, Ga19 1.99", "N114": "H116 1.01, N113 1.48, Ga2 1.97", "H115": "N14 1.02"}, "bader_charges_e": {"Ga2": 1.66, "N14": -1.5, "N114": -0.86, "H115": 0.42, "sum over the atoms from the gas": -0.1}, "gap_eV": {"r²SCAN+rVV10": 2.2, "HSE06-D3(BJ)": 3.03}, "dipole_e_Å": 0.71, "other_bonds_since_the_reactants": "Ga3–N113 formed"}]}, "structures": {"about": "Positions in Å of the reacting groups and the atoms that hold them, with the vacuum along +z. The slab is periodic in its plane, so two bonded atoms may be printed a cell apart. The minima and saddles are r²SCAN+rVV10's.", "the path's start": "Ga2 4.84 2.67 13.78; Ga3 7.87 2.67 13.78; N6 4.78 4.51 13.92; Ga10 4.77 -2.44 13.63; N14 4.80 -0.63 13.92; Ga18 3.18 -0.03 13.09; Ga19 6.35 -0.03 12.96; N22 3.21 1.91 13.04; N23 6.35 1.91 12.87; N113 7.09 1.61 15.51; N114 5.62 1.62 15.51; H115 5.29 0.65 15.29; H116 5.30 1.89 16.44; H117 7.43 1.85 16.44; H118 7.41 0.64 15.26", "the saddle": "Ga2 4.83 2.65 13.83; Ga3 7.84 2.65 13.80; N6 4.78 4.49 13.92; Ga10 4.78 -2.43 13.65; N14 4.81 -0.60 13.93; Ga18 3.16 -0.01 13.07; Ga19 6.39 -0.01 12.93; N22 3.20 1.92 13.03; N23 6.34 1.91 12.85; N113 6.94 1.61 15.53; N114 5.47 1.47 15.39; H115 5.15 0.34 14.87; H116 5.06 1.55 16.31; H117 7.15 2.01 16.43; H118 7.35 0.66 15.45", "the path's end": "Ga2 4.87 2.66 13.94; Ga3 7.86 2.66 13.82; N6 4.77 4.53 13.89; Ga10 4.77 -2.57 13.61; N14 4.78 -0.70 13.86; Ga18 3.13 0.00 13.04; Ga19 6.41 0.02 12.98; N22 3.23 1.92 13.06; N23 6.35 1.92 12.87; N113 7.06 1.87 15.59; N114 5.58 1.77 15.54; H115 4.85 -0.33 14.82; H116 5.25 2.12 16.43; H117 7.35 2.45 16.38; H118 7.43 0.92 15.71"}, "run_times": ["relaxations with the learned potential PET-MAD and D3(BJ) (112 atoms): 22 s on 8 vCPUs (Intel Xeon).", "search for the step's paths with the learned potential PET-MAD and D3(BJ) (118 atoms): 2,911 s on 16 vCPUs (AMD EPYC).", "r²SCAN+rVV10 relaxation in our DFT code, with the learned potential PET-MAD choosing the steps, 3 runs (112 to 118 atoms): 69 to 187 s each on 16 vCPUs (AMD EPYC, Intel Xeon).", "r²SCAN+rVV10 single point in our DFT code, with a search for lower electronic states, 6 runs (112 to 118 atoms): 91 to 239 s each on 16 vCPUs (AMD EPYC, Intel Xeon).", "r²SCAN+rVV10 relaxation of a molecule in our DFT code, with the learned potential PET-MAD choosing the steps (6 atoms): 17 s on 8 vCPUs (AMD EPYC).", "r²SCAN+rVV10 single point of a molecule in our DFT code, with a search for lower electronic states (6 atoms): 16 s on 8 vCPUs (AMD EPYC).", "r²SCAN+rVV10 search for saddles and their ends in our DFT code, with the learned potential PET-MAD choosing the steps (118 atoms): 1,017 s on 16 vCPUs (Intel Xeon).", "rev-vdW-DF2 single point of a molecule in our DFT code, with a search for lower electronic states (6 atoms): 9 s on 8 vCPUs (AMD EPYC).", "RPBE single point of a molecule in our DFT code, with a search for lower electronic states (6 atoms): 6 s on 8 vCPUs (AMD EPYC).", "HSE06-D3(BJ) single point of a molecule in our DFT code, with a search for lower electronic states (6 atoms): 14 s on 8 vCPUs (AMD EPYC).", "ωB97M-V single point of a molecule in our DFT code, with a search for lower electronic states (6 atoms): 33 s on 8 vCPUs (AMD EPYC).", "rev-vdW-DF2 single point in our DFT code, with a search for lower electronic states (112 atoms): 102 s on 16 vCPUs (AMD EPYC).", "RPBE single point in our DFT code, with a search for lower electronic states (112 atoms): 77 s on 16 vCPUs (AMD EPYC).", "HSE06-D3(BJ) single point in our DFT code, with a search for lower electronic states (112 atoms): 23 s on one H100.", "ωB97M-V single point in our DFT code, with a search for lower electronic states (112 atoms): 54 s on one H100.", "rev-vdW-DF2 single points on 3 structures in our DFT code, with a search for lower electronic states (118 atoms): 409 s on 16 vCPUs (Intel Xeon).", "RPBE single points on 3 structures in our DFT code, with a search for lower electronic states (118 atoms): 243 s on 16 vCPUs (Intel Xeon).", "HSE06-D3(BJ) single points on 3 structures in our DFT code, with a search for lower electronic states (118 atoms): 5,058 s on 16 vCPUs (Intel Xeon).", "ωB97M-V single points on 3 structures in our DFT code, with a search for lower electronic states (118 atoms): 23,388 s on 16 vCPUs (Intel Xeon).", "r²SCAN+rVV10 force constants by finite differences in our DFT code, 4 runs (112 to 118 atoms): 1,042 to 4,125 s each on 16 vCPUs (AMD EPYC, Intel Xeon).", "r²SCAN+rVV10 force constants by finite differences in our DFT code (6 atoms): 58 s on 8 vCPUs (AMD EPYC)."]}